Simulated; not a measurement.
{"formula": "LaCeAl2O6", "space_group": "R32", "property": "magnetic ordering temperature, exchange couplings and magnons", "method": {"name": "r²SCAN+U (U = 1 eV on Ce) fit to collinear orders' energies, with a classical Monte Carlo", "program": "The DFT code and UppASD 6.0.2", "known_error": "Our tests had too few crystals with such spins to give its error."}, "notes": ["These values belong to the calculated collinear order, which may well not be the real one, and another order would have others.", "The couplings are from the energies of collinear orders, with the relaxed crystal held. 18 runs were made, in cells of up to 40 atoms. The k-meshes have 18 to 50 points. The order's distortion, which is averaged out of the structure, is left out of these runs too. It lowers the calculated order, so the model can understate that order's stability and its ordering temperature.", "The Curie–Weiss temperature is much rougher than an ordering temperature, and can have the wrong sign where couplings compete.", "With the same couplings, quantum spins S would have mean-field and Curie–Weiss temperatures (S + 1)/S times as large as these classical ones.", "With a U the couplings and magnons may still be too strong. Classical spins order too low, which can hide that in the temperature.", "The remaining notes are on the crystal's structure and ground state.", "In our tests on UO₂, CeO₂ and CeF₃, the gap in r²SCAN+U was about 1 to 3 eV too narrow (against the measured gaps in Chen and Kaltsoyannis, J. Phys. Chem. C 126, 11426, 2022; Lukens et al., Chemical Science, 2023; and Itoh et al., Journal of Luminescence, 2009).", "r²SCAN+U can choose the wrong magnetic order, or give one to a crystal that really has none."], "caution": "Some of these results are doubtful; see the notes after them.", "values": {"curie_temperature_K": null}, "structure": {"cell": {"a": 5.356, "c": 13.082}, "sites": [["La", "3a", 0, 0, 0], ["Ce", "3b", 0, 0, 0.5], ["Al", "6c", 0, 0, 0.2501], ["O", "9d", 0.5319, 0, 0], ["O", "9e", 0.4647, 0, 0.5]], "relaxed_in": "r²SCAN+U (U = 1 eV on Ce)", "starting_structure": "a calculated one from the Materials Project"}, "ground_state": {"method": "r²SCAN+U", "program": "dft", "energy_above_hull_meV_per_atom": 0, "magnetic_order": "ferromagnetic", "kind_of_order_is_decided_in_this_method": false}, "notes_on_the_results": {"notes": ["Because of the f moments of Ce, none of the figures below is given as a value.", "They are fitted to E = −Σ J e·e over pairs of unit vectors, so a positive J favours parallel spins. There are 6 couplings, out to 9.3 Å, which take in those of longer bonds. Of the couplings, 2 are too small to tell from none, and taken as none. The fit misses the energies by 0.00 meV per spin, where those energies span 0.08 meV per spin. The spins are Ce 1.0 μB, by the orders' net moments. Spin–orbit coupling is left out, and the functional describes the f moments of Ce badly, so what follows may be far from the truth. One of the orders lies 0.07 meV per spin below the calculated order.", "The chief couplings in meV, each with the first atom's number of such neighbours: Ce–Ce −0.01 (6 at 5.35 Å), 0.00 (6 at 5.35 Å), 0.00 (6 at 7.57 Å), 0.00 (12 at 9.27 Å).", "All of one atom's couplings add up to: Ce −0.10 meV.", "Cooled in UppASD, the model ends in another collinear order, 0.07 meV per spin below this order. In that state the Ce–Ce pairs at 5.35 Å that are parallel in this order have a mean cosine of −0.33, and the Ce–Ce pairs at 9.27 Å that are parallel in this order have a mean cosine of −0.33.", "In a classical Monte Carlo (UppASD) the cooled state orders at 0.11 K, against 0.19 K in mean field. That state isn't the collinear order that was calculated. The Curie–Weiss temperature is −0.39 K for these classical spins.", "The remaining notes are on the crystal's structure and ground state.", "The magnetic order is undecided, since the lowest states are too close to rank with confidence.", "An order of the f orbitals shifts atoms by up to 0.04 Å, which is averaged out in the structure that is given."]}, "run_times": {"this_property": ["r²SCAN+U single point, 8 runs (spin-polarised): from 33 s (20 atoms, 49 k-points) to 2.4 min (40 atoms, 25 k-points) on 4 vCPUs (AMD EPYC), summing to 9.7 min.", "r²SCAN+U single point, 10 runs (40 atoms, spin-polarised): from 32 s to 2.3 min (both of those: 24 k-points) on 16 vCPUs, summing to 13 min.", "UppASD, classical Heisenberg Monte Carlo temperature scan with the model's ground state (1 spin and 15 couplings per cell, supercells of some thousands of spins): 17 s on 16 vCPUs (Intel Xeon).", "Together these used 4.2 vCPU-hours."]}}